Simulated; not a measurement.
{"formula": "SrBiS2F", "space_group": "P4/nmm", "property": "point defect", "of": {"defect": "Co on Bi's site"}, "method": {"name": "r²SCAN+rVV10 supercell at one k-point, searched from several starting structures in PBEsol, corrected for its size, and set against HSE06's band edges", "program": "VASP 6.6.1, with our DFT code for the band edges and the permittivity, and pydefect 0.10.1 for the correction", "known_error": "Twenty-nine levels of Ti to Cu, nearly all in tetrahedral semiconductors, were 0.2 eV from measured ones on average, but both in gaps of over 3.5 eV were 0.8 too high; formation energies were 0.5 eV off for Schottky and Frenkel pairs, nearly all in halides, and a like calculation of neutral oxygen vacancies was 0.8 eV off."}, "notes": ["An electron that might trap itself beside it wasn't sought. Only the nearest neighbours are listed, so longer bonds may be left out.", "The remaining notes are on the crystal's structure and ground state.", "The ground state's two gaps alone don't show whether spin–orbit coupling has inverted the bands.", "Without spin–orbit coupling, the gap in r²SCAN+rVV10 of a compound of Pb, Bi or Po can be far wider than the real one, as it is in PbTe and Bi₂Te₃.", "With spin–orbit coupling a gap in r²SCAN+rVV10 is usually too narrow, unless the bands are inverted, so it needn't be nearer the real one than the gap without."], "caution": "Some of these results are doubtful; see the notes after them.", "values": {"stable_charges": null, "transition_levels": null, "formation_energy_with_fermi_level_at_valence_band_top_eV": null, "formation_energy_with_fermi_level_in_mid_gap_eV": null}, "structure": {"origin_choice": 2, "cell": {"a": 4.03, "c": 13.905}, "sites": [["Sr", "2c", 0.25, 0.25, 0.1031], ["Bi", "2c", 0.25, 0.25, 0.6315], ["S", "2c", 0.25, 0.25, 0.3891], ["S", "2c", 0.25, 0.25, 0.81], ["F", "2a", 0.75, 0.25, 0]], "relaxed_in": "r²SCAN+rVV10", "starting_structure": "a measured one from the Crystallography Open Database"}, "ground_state": {"method": "r²SCAN+rVV10", "program": "our DFT code", "energy_above_hull_meV_per_atom": 0, "magnetic_order": "none"}, "notes_on_the_results": {"notes": ["By its imaginary polar vibration the perfect crystal would distort at 0 K, and these numbers are for the undistorted form.", "Charges from +4 to −2 were calculated, in a supercell of 80 atoms whose images lie 11.4 Å apart. There, at one mean-value k-point, away from Γ, VASP relaxed 42 defect structures with PBEsol, and then, with r²SCAN+rVV10, the best at each charge that the defect held. A relaxation stops, often at its first step in the second functional, once it is predicted to gain under 4 meV more in the first or 8 meV in the second, and that gain is counted. One that runs out of steps may have up to 50 meV left. The size correction (after Kumagai and Oba) uses a static permittivity taken as 15 to over 200 by axis. In our DFT code's perturbation theory with r²SCAN a polar vibration is imaginary, at 76i cm⁻¹, so the crystal has no static permittivity of its own, and that vibration is taken as real and very soft.", "The band edges are HSE06's, by our DFT code, 1.2 eV apart. Aligned by the mean electrostatic potential, HSE06's valence-band top lies 0.19 eV below r²SCAN+rVV10's, and its conduction-band bottom 0.04 eV above r²SCAN+rVV10's, whose gap is 1.00 eV with the supercell's settings. These values leave out spin–orbit coupling, which narrows the ground state's gap by 0.51 eV. Unless it is said below, a deep level stays put while those edges move, so its depth changes by that edge's shift.", "The defect's levels aren't settled, since at a charge of +2 a run didn't finish or didn't settle.", "The study goes on without counting those runs of the defect, so none of the numbers below is settled. As the Fermi level rises through the gap, the defect's charge goes from +3 to 0, then −1. (+3/0) lies 0.33 eV above the valence-band top and 0.90 eV below the conduction-band bottom. It takes more than one electron at once (negative U), and there the charge +2 lies 0.64 eV higher and +1 lies 0.19 eV higher. (0/−1) lies 0.41 eV above the valence-band top and 0.82 eV below the conduction-band bottom.", "At a charge of 0, with four unpaired electrons and 76% of the atoms' spin on one Co, it has 3 S at 2.14 to 2.32 Å, where Bi had 5 S at 2.48 to 2.86 Å (of which 2 S are now 3.43 Å away), and lies 0.6 Å off the site. At a charge of −1, with three unpaired electrons and 89% of the atoms' spin on one Co, it has 3 S at 2.16 to 2.28 Å, where Bi had 5 S at 2.48 to 2.86 Å (of which 2 S are now 3.65 Å away), and lies 0.9 Å off the site. At a charge of +3, with three unpaired electrons and 72% of the atoms' spin on one Co, it has 5 S at 2.22 to 2.30 Å, where Bi had 5 S at 2.48 to 2.86 Å (of which 1 S is now 3.53 Å away), and lies 0.9 Å off the site, and 2 S atoms have moved 1.0 to 1.2 Å towards the defect's site, and two S have formed a bond of 2.02 Å.", "Formation energy, not settled: 1.34 eV with the Fermi level in mid-gap (0.57 eV at the valence-band top and 0.73 eV at the conduction-band bottom), under the conditions of growth that favour the defect most, with chemical potentials, counted from the elements at 0 K, of −0.89 eV for Co and −0.75 eV for Bi, in equilibrium with solid SrF₂ from the Materials Project, solid CoS₂ from the Materials Project, solid Co₃S₄ from the Materials Project and solid SrS from the Materials Project.", "At a charge of 0 the defect can capture an electron from the conduction-band bottom, which frees 0.82 eV. Its luminescence isn't settled, since its levels aren't, so these numbers are only for information. The atoms then move, by 11.9 amu^½ Å in mass-weighted distance, and give 0.56 eV to phonons, so the emission peaks at 0.25 eV. Of that relaxation, 0.16 eV is the correction for the cell's size, mostly for the ions' polarisation beyond it. The motion and its forces are only those within the cell. By the forces that set off that motion, the phonons' mean energy is 20 meV, and so the Huang–Rhys factor is 28. That makes the band 0.25 eV wide at half its height in the cold, and 0.41 eV at 300 K. The two states' parabolas cross 0.03 eV up, which is the classical barrier to capture without light. Any error in HSE06's gap passes into these energies.", "At a charge of +2 at least one starting structure didn't settle, or rearranged the whole cell, and is left out. Where Co has a partly filled d or f shell, its levels are less sure, since r²SCAN misplaces such a shell."]}, "run_times": {"this_property": ["Our DFT code, r²SCAN single point, 2 runs (10 atoms): 7 s (36 k-points) and 11 s (243 k-points) on 4 vCPUs (AMD EPYC).", "Our DFT code, r²SCAN single point with band energies, 6 runs (10 atoms): from 6 s (36 k-points, bands at 8 k-points) to 10 s (147 k-points, bands at 4 k-points) on 4 vCPUs (AMD EPYC), summing to 48 s.", "Our DFT code, HSE06 single point with band energies (10 atoms, 98 k-points, bands at 1 k-point): 52 s on 16 vCPUs (AMD EPYC).", "Our DFT code, r²SCAN DFPT Γ-point phonons, permittivity and Born charges with their ground state (10 atoms, 128 k-points, 2,000-point k-mesh for the density and further k-points of its own for the field's response): 80 s on 16 vCPUs (AMD EPYC).", "pydefect, finite-size charge corrections, 52 runs: 2 to 5 s each on 4 vCPUs, summing to 3.0 min.", "Its runs, timed or not, include those on the perfect crystal, and any on an element, but not those behind its hull of competing phases."]}}